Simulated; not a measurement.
{"formula": "TbPO4", "space_group": "I4_1/amd", "property": "point defect", "of": {"defect": "Ca on Tb's site"}, "method": {"name": "HSE06 supercell at one k-point, with the atoms held where r²SCAN left them after a search in PBEsol, and corrected for its size", "program": "VASP 6.6.1, with our DFT code for the band gap and the permittivities, and pydefect 0.10.1 for the correction", "known_error": "Only two deep acceptors' levels were checked, which were 0.06 and 0.13 eV deeper than measured; it binds localised holes less deeply than our study in r²SCAN, by up to 2 eV in the widest gaps."}, "notes": ["Charges from +1 to −1 were calculated, in a supercell of 72 atoms whose images lie 9.8 Å apart. There, at one mean-value k-point, away from Γ, VASP relaxed eight defect structures with PBEsol, and then, with r²SCAN, the best at each charge that the defect held. A relaxation stops, often at its first step in the second functional, once it is predicted to gain under 4 meV more in the first or 8 meV in the second, and that gain is counted. One that runs out of steps may have up to 50 meV left. The size correction (after Kumagai and Oba) uses a static permittivity of 8.1 to 9.1 by axis.", "A real Tb ion may take a hole itself, and turn tetravalent, so a state or level that has holes on other atoms may not be real.", "Only the nearest neighbours are listed, so longer bonds may be left out.", "The remaining notes are on the crystal's structure and ground state.", "Tb is calculated as trivalent, with its 4f electrons held in the core, so their moment and levels are left out. Its PAW file is pslibrary's, regenerated with an added f projector that was set by agreement with VASP.", "Tb's filled 4f level can really lie above the anions' bands, and narrow the gap greatly.", "The gap in r²SCAN is usually too narrow, unless a real 4f level lies inside it."], "caution": "Some of these results are doubtful; see the notes after them.", "structure": {"origin_choice": 2, "cell": {"a": 6.925, "c": 6.044}, "sites": [["Tb", "4a", 0, 0.75, 0.125], ["P", "4b", 0, 0.25, 0.375], ["O", "16h", 0, 0.0757, 0.2164]], "relaxed_in": "r²SCAN", "starting_structure": "a measured one from the Crystallography Open Database"}, "values": {"host_band_gap_eV": 7.88, "stable_charges": [0, -1], "further_charges_may_be_stable": true, "transition_levels": [{"charges": "0/-1", "above_valence_band_eV": null, "below_conduction_band_eV": null}]}, "ground_state": {"method": "r²SCAN", "program": "our DFT code", "energy_above_hull_meV_per_atom": 0, "magnetic_order_without_4f_moments": "none"}, "notes_on_the_results": {"notes": ["VASP then ran HSE06 on two of the defect's structures and on the perfect cell, with the atoms held. Those are the states that were stable in r²SCAN or might become so, and the hybrid hasn't tested any other charge. The valence-band top is the perfect cell's highest level, moved by r²SCAN's step from its k-point to the true top, and the gap of 7.9 eV is HSE06's by our DFT code. The 4f electrons of Tb are held in the core, so any band edge, level or trapping that they would bring is left out.", "As the Fermi level rises through the gap, the defect's charge goes from 0 to −1. (0/−1) isn't settled: at a charge of 0, the study in r²SCAN, with self-interaction taken out, traps its hole, and the hybrid binds it less than that study does, and by under 0.6 eV if at all, on a structure from that study. It isn't known whether the defect can turn positive.", "Counting from the valence-band top, the study from r²SCAN's energies, in the same gap, has (0/−1) at 1.21 eV. That study's energy at a charge of 0 isn't plain r²SCAN's, whose self-interaction tends to spread a carrier. The trapped hole's energy is taken from its orbital, as calculated in the same structure without that carrier.", "At a charge of −1, it has 8 O at 2.36 to 2.44 Å, where Tb had 8 O at 2.32 to 2.39 Å.", "With self-interaction taken out, the study in r²SCAN traps a hole 1.21 eV from the valence-band top, at a charge of 0. Methods can differ by half an eV or more on such a carrier, even on one structure.", "These further numbers aren't settled. A state at a charge of 0 isn't counted, since a carrier is bound less than in r²SCAN with its self-interaction taken out. If it is counted, then by HSE06's own states, at 0 and −1, (0/−1) lies 0.45 eV above the valence-band top.", "No starting structure put a second hole into the first one's distortion, so a state with two may lie lower than any here, which would deepen its level or add one.", "HSE06 often makes so wide a gap too narrow, by a few tenths of an eV or, in the widest, by over 2 eV, so levels may lie further from one edge or both than is given, and one just inside the true gap may be missed.", "The remaining notes are on the crystal's structure and ground state.", "Only estimates put some other structures of this formula higher, so one may still be lower. They rest partly on a stored DFT result in VASP's r²SCAN, shifted by a fit to the scale of our DFT code's r²SCAN, and partly on a structure that a learned potential relaxed, and DFT didn't."]}, "run_times": {"this_property": ["Our DFT code, r²SCAN single point (12 atoms, 4×4×4 k-mesh): 8 s on 4 vCPUs (Intel Xeon).", "Our DFT code, HSE06 single point with band energies (12 atoms, 32 k-points, bands at 2 k-points): 18 s on 16 vCPUs (Intel Xeon).", "Our DFT code, r²SCAN single point with band energies (12 atoms, 5×5×5 k-mesh, bands at 4 k-points): 9 s on 4 vCPUs (Intel Xeon).", "Our DFT code, r²SCAN DFPT Γ-point phonons, permittivity and Born charges with their ground state (12 atoms, 4×4×4 k-mesh): 43 s on 16 vCPUs (AMD EPYC).", "pydefect, finite-size charge corrections, 15 runs: 2 to 3 s each on 4 vCPUs (AMD EPYC), summing to 37 s.", "Its runs, timed or not, include those on the perfect crystal, and the semilocal search for the defect's structures."]}}